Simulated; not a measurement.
{"formula": "Y2MgRu", "space_group": "Pnma", "property": "Mössbauer parameters", "of": {"nucleus": "99Ru"}, "method": {"name": "r²SCAN", "program": "dft", "known_error": "In our tests its isomer shifts missed 11 measured ones by 0.06 mm/s on average, of a range of 1.9."}, "notes": ["The parameters are for atoms at rest. Velocities are for the γ ray of 89.4 keV. The coupling is eQVzz, for the excited level's tabulated quadrupole moment Q of +231 mb (Stone, IAEA, INDC(NDS)-0833, 2021).", "The isomer shift is against Ru metal, from the density at the nucleus by a straight line that is fitted to the measured shifts of 11 sites. Four of those are complex ions, which we calculated in salts of our own choice. We haven't compared this nucleus's calculated couplings with measured ones."], "structure": {"cell": {"a": 7.536, "b": 7.255, "c": 7.462}, "sites": [["Y", "8d", 0.1629, 0.0036, 0.1607], ["Mg", "4c", 0.0093, 0.25, 0.4816], ["Ru", "4c", 0.3623, 0.25, 0.3638]], "relaxed_in": "r²SCAN", "starting_structure": "a calculated one from the Open Quantum Materials Database"}, "values": {"sites": {"Ru": {"isomer_shift_mm_per_s": 0.3, "quadrupole_coupling_mm_per_s": -0.6, "Vzz_1e21_V_per_m2": -7.8, "asymmetry": 0.03, "Vzz_axis": "at 89° to its shortest bond (to Y)"}}}, "ground_state": {"method": "r²SCAN", "program": "dft", "energy_above_hull_meV_per_atom": 71, "magnetic_order": "none"}, "notes_on_the_results": {"notes": ["By Löwdin's projections, Ru's d orbitals hold 7.80 electrons, and dxy + dx²−y² − (dxz + dyz)/2 − dz² is −0.06, with z along the axis of Vzz. These counts move charge from anions to cations, so they compare only between sites with like neighbours, and to about 0.03 electron. A positive imbalance makes Vzz more positive, but uneven p orbitals, which aren't counted, often outweigh it.", "The remaining notes are on the crystal's structure and ground state.", "The crystal lies 71 meV per atom above another structure of this formula, one built by analogy with a form of Sc₂MgRu, in space group P4/mmm."]}, "run_times": {"this_property": ["r²SCAN single point with electric field gradients, 2 runs (16 atoms): 24 s (240 k-points) and 30 s (432 k-points) on 16 vCPUs (Intel Xeon).", "r²SCAN single point (16 atoms, 240 k-points): 29 s on 16 vCPUs (Intel Xeon).", "Together these used 22 vCPU-minutes."]}}